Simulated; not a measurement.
{"formula": "Li2Mg2(SO4)3", "space_group": "Pbcn", "property": "point defect", "of": {"defect": "interstitial H"}, "method": {"name": "DD-RSH-CAM supercell at one k-point, with the atoms held where r²SCAN left them after a search in PBEsol, and corrected for its size", "program": "VASP 6.6.1, with our DFT code for the band gap and the permittivities, and pydefect 0.10.1 for the correction", "known_error": "Hydrogen's levels were 0.13 eV from measured ones on average in eight semiconductors, though in wide gaps it came out deep where a shallow state is also seen."}, "notes": ["Charges from +1 to −1 were calculated, in a supercell of 76 atoms whose images lie 8.6 Å apart. There, at one mean-value k-point, away from Γ, VASP relaxed eleven defect structures with PBEsol, and then, with r²SCAN, the best at each charge that the defect held. A relaxation stops, often at its first step in the second functional, once it is predicted to gain under 4 meV more in the first or 8 meV in the second, and that gain is counted. One that runs out of steps may have up to 50 meV left. The size correction (after Kumagai and Oba) uses a static permittivity of 5.2 to 5.5 by axis.", "VASP then ran DD-RSH-CAM on four of the defect's structures and on the perfect cell, with the atoms held. Those are the states that were stable in r²SCAN or might become so, and the hybrid hasn't tested any other charge. The valence-band top is the perfect cell's highest level, moved by r²SCAN's step from its k-point to the true top, and the gap of 11.0 eV is DD-RSH-CAM's by our DFT code. DD-RSH-CAM's share of exact exchange falls from 100% at short range to 43% at long range, which is the inverse of the crystal's electronic permittivity, and is half way between at 0.3 Å.", "Only its likeliest places were calculated, so a lower one may have been missed. Only the nearest neighbours are listed, so longer bonds may be left out.", "In our tests on nine oxides of Zn, Cd or main-group metals, DD-RSH-CAM's gap was always wider than the measured one, by 0.7 eV on average. So this gap may be too wide, and levels may lie nearer one edge or both than is given.", "The remaining notes are on the crystal's structure and ground state.", "The gap in r²SCAN is typically 20 to 30% too narrow, by our tests."], "caution": "Some of these results are doubtful; see the notes after them.", "structure": {"cell": {"a": 12.143, "b": 8.56, "c": 8.707}, "sites": [["Li", "8d", 0.1808, 0.2146, 0.2233], ["Mg", "8d", 0.1106, 0.2542, 0.5417], ["S", "4c", 0, 0.4528, 0.25], ["S", "8d", 0.1484, 0.1049, 0.8953], ["O", "8d", 0.0353, 0.1483, 0.9305], ["O", "8d", 0.0629, 0.4535, 0.6412], ["O", "8d", 0.0786, 0.3491, 0.332], ["O", "8d", 0.16, 0.0672, 0.3925], ["O", "8d", 0.1819, 0.1671, 0.7432], ["O", "8d", 0.2226, 0.1697, 0.015]], "relaxed_in": "r²SCAN", "starting_structure": "a measured one from the Crystallography Open Database"}, "values": {"host_band_gap_eV": 11.05, "stable_charges": [1, -1], "transition_levels": [{"charges": "+1/-1", "above_valence_band_eV": 6.82, "below_conduction_band_eV": 4.23}]}, "ground_state": {"method": "r²SCAN", "program": "our DFT code", "energy_above_hull_meV_per_atom": 0, "magnetic_order": "none"}, "notes_on_the_results": {"notes": ["As the Fermi level rises through the gap, the defect's charge goes from +1 to −1. (+1/−1) lies 6.82 eV above the valence-band top and 4.23 eV below the conduction-band bottom. It takes more than one electron at once (negative U), and there the charge 0 lies 0.65 eV higher.", "Counting from the valence-band top, the study from r²SCAN's energies, in HSE06's gap of 7.8 eV, has (+1/−1) at 4.20 eV. That puts (+1/−1) 3.57 eV below HSE06's conduction-band bottom.", "At a charge of +1, it has 2 O at 1.17 to 1.25 Å. At a charge of −1, it has 1 O at 0.97 Å, and one O atom has moved 1.2 Å off its site.", "At a charge of −1, DD-RSH-CAM leaves a force of 2.4 eV/Å, net of any in the perfect cell, on an atom, so that state might gain up to some tenths of an eV by relaxing.", "In r²SCAN the lowest state at a charge of −1 came from the proton's own structure, and lies 1.28 eV below the best from the other starting structures."]}, "run_times": {"this_property": ["Our DFT code, r²SCAN DFPT permittivity and Born charges with their ground state (76 atoms, 18 k-points, further k-points of its own for the field's response): 1.8 min on 16 vCPUs (Intel Xeon).", "Our DFT code, RPA@r²SCAN dielectric matrix at one q-point with its ground state (76 atoms, 1 k-point, 3,775 empty bands, 100 eV screening cutoff): 8.0 min on 16 vCPUs (Intel Xeon).", "Our DFT code, DD-RSH-CAM single point (76 atoms, 8 k-points): 7.5 min on 32 vCPUs (Intel Xeon).", "Our DFT code, r²SCAN single point (76 atoms, 18 k-points): 9 s on 16 vCPUs (AMD EPYC).", "Our DFT code, HSE06 single point (76 atoms, 8 k-points): 5.8 min on 32 vCPUs (Intel Xeon).", "Our DFT code, r²SCAN single point with band energies (76 atoms, 24 k-points, bands at 4 k-points): 12 s on 16 vCPUs (AMD EPYC).", "Our DFT code, r²SCAN DFPT Γ-point phonons, permittivity and Born charges with their ground state (76 atoms, 18 k-points, further k-points of its own for the field's response): 9.7 min on 16 vCPUs (Intel Xeon).", "pydefect, finite-size charge corrections, 15 runs: 2 to 4 s each on 4 vCPUs (AMD EPYC), summing to 41 s.", "Its runs, timed or not, include those on the perfect crystal, and the semilocal search for the defect's structures."]}}